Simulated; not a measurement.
{"material": "amorphous B₆₂H₃₈ at 1.888 g/cm³", "family": "covalent amorphous films", "design": {"base": "B", "second": "H", "second_percent": 38, "third": null, "third_percent": 0, "fourth": null, "fourth_percent": 0, "packing": 97}, "nominal_atomic_percent": {"B": 62.0, "H": 38.0}, "method": "Learned potentials (NEPs) cooled 6 melts of about 135 atoms (starting temperature 2100 to 2200 K) at 4.6 to 19 K/ps, at the design's density. Of several coolings of each, the amorphous one of lowest energy was annealed by the learned potential PET-MAD. The amorphous ones were 6 from NEP89. r²SCAN+rVV10 then relaxed each glass's atoms at 0 K. Springs hindered gas molecules from forming while it was hot, and where there is Si they also hinder any O from bonding to C or H. The density is an input. So fast a quench leaves far more dangling bonds than a real film has, and the composition may really crystallise or unmix. VASP then calculated the cells in r²SCAN+rVV10 at one k-point, without spin. A cell counts as relaxed if no force is over 0.15 eV/Å. A learned potential proposes how the ions follow a strain or a field, and directions in which it slides are pinned. That can leave one cell's modulus a fifth too high. The moduli are Voigt's averages, an upper bound. Neighbours are counted within 0.4 Å of the sum of their covalent radii but not across four-membered rings, and their means are over the atoms other than hydrogen. The mean bond length averages each kind of bond's median, and leaves out bonds to hydrogen. The formation energy is from the elements' crystals and molecules, whose runs had their own cutoff and k-meshes, with no correction. The electrons' responses are plain r²SCAN's. The spectrum is of independent electrons on a finer mesh, with the empty bands raised by HSE06's shift. The index is at 633 nm, from ε∞ in a finite field, with that spectrum's dispersion. A defect's absorption can pull a cell's index below √ε∞.", "check_against_measurements": {"summary": "Against measurements on deposited films, at their measured densities, this method's mean error, and its root-mean-square error in a change, were: Young's modulus 15% high and 31% (9 cases, and 4 with no value); index 31% high and 76% (10 cases, and 7 with no value); dielectric constant κ 4% low and 23% (13 cases, and 1 with no value). Over amorphous materials of all sorts, they were 1% high and 2% for 50 bond lengths, and 1% high and 13% for 53 coordination numbers. The index did no better than predicting no change. No formation energy or thermal conductivity was compared.", "properties": {"Young's modulus": {"bar": "missed, with an error in a change of 31%, against a bar of 22% and 143% for predicting no change", "least_change_taken_as_resolved": "37%"}, "dielectric constant κ": {"bar": "missed, with an error in a change of 23%, against a bar of 15% and 40% for predicting no change", "least_change_taken_as_resolved": "27%"}, "mean bond length": {"bar": "missed, with an error in a change of 2.7% among films, against a bar of 2% and 22% for predicting no change", "least_change_taken_as_resolved": "4%"}, "mean coordination number": {"bar": "missed, with an error in a change of 13% (15% among films), against a bar of 10% and 69% for predicting no change", "least_change_taken_as_resolved": "17%"}}, "failed": {"refractive index": "an error in a change of 76%, against a bar of 3.5% and 18% for predicting no change"}}, "caution": "Some of these results are doubtful; see the notes after them.", "density_g_per_cm3": {"mean": 1.888, "standard_error": 0.0, "cells": 4}, "youngs_modulus_gpa": {"mean": 182.025, "standard_error": 10.289, "cells": 4}, "refractive_index": {"mean": 2.742, "standard_error": 0.014, "cells": 2}, "static_dielectric_constant": {"mean": 8.36, "standard_error": 0.117, "cells": 2}, "mean_coordination": {"mean": 6.198, "standard_error": 0.049, "cells": 4}, "mean_bond_length_angstrom": {"mean": 1.763, "standard_error": 0.003, "cells": 4}, "formation_energy_ev_per_atom": {"mean": 0.084, "standard_error": 0.008, "cells": 4}, "pressure_gpa": {"mean": 13.952, "standard_error": 0.589, "cells": 4}, "reuss_lower_bound_on_youngs_modulus_gpa": 167.883, "neighbours": {"B": {"B": {"number": 5.508, "median_distance_angstrom": 1.763}, "H": {"number": 0.691, "median_distance_angstrom": 1.175}}, "H": {"B": {"number": 1.122, "median_distance_angstrom": 1.175}}}, "notes_on_the_results": {"remarks": ["At this density 2 of the 6 melts ended with a large hole, or with no network that runs through the cell in all three directions, and are left out.", "Cell 3 gave no response to a field. Its ε∞ was very uneven or far too large, as a level in the gap can make it, and is left out.", "HSE06's highest filled and lowest empty levels at Γ, which may be a defect's, lie 1.07, 0.74, 1.04 eV apart in the cells. It puts the six levels on each side of the gap 0.65 eV further apart, on average, than r²SCAN does.", "The cells' own indices are 2.729, 2.756.", "These cells' mean spectrum absorbs at the index's wavelength (α is about 100,000 cm⁻¹), so that figure is the real part."]}, "run_times": ["melt and quenches on learned NEPs in LAMMPS, and an anneal on PET-MAD-S 1.6, 6 runs (134 to 138 atoms): 7,323 to 7,818 s each on 4 vCPUs (AMD EPYC).", "r²SCAN+rVV10 relaxation in VASP, 4 runs (134 to 136 atoms): 365 to 739 s each on 16 vCPUs (AMD EPYC, Intel Xeon).", "r²SCAN response to a field in VASP, 3 runs (134 atoms): 413 to 841 s each on 16 vCPUs (AMD EPYC, Intel Xeon).", "r²SCAN+rVV10 force constants in VASP, 3 runs (134 atoms): 504 to 697 s each on 16 vCPUs (AMD EPYC, Intel Xeon).", "r²SCAN+rVV10 elastic constants in VASP, 4 runs (134 to 136 atoms): 648 to 897 s each on 16 vCPUs (AMD EPYC).", "HSE06 levels in VASP, 3 runs (134 atoms): 47 to 48 s each on 16 vCPUs (AMD EPYC, Intel Xeon).", "r²SCAN optical spectrum in VASP, 3 runs (134 atoms): 174 to 191 s each on 16 vCPUs (AMD EPYC, Intel Xeon)."]}